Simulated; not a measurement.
{"formula": "Na2TlGa3I6", "space_group": "C2/m", "property": "relaxed structure and formation energy", "method": {"name": "r²SCAN+rVV10", "program": "our DFT code"}, "notes": ["A learned potential took the relaxation's first steps, and DFT finished it. No distortion of lower symmetry was looked for, except any that an order of spins or orbitals brings, so the crystal may be unstable against one.", "The values with spin–orbit coupling rest on a further run, with no atom moved. All the others leave it out. In our tests on six compounds, our DFT code and VASP differed by 0.01 eV per atom on average in the coupling's effect on the formation energy.", "The hull is built from a list of measured and predicted phases of these elements, in the same method. Most of those were relaxed by a learned potential and then loosely by DFT, which in a few left the potential's cell as it was.", "Without spin–orbit coupling, which lowers free atoms of Tl, Pb, Bi and Po, the cohesive energy is too high.", "A label such as Ga1 counts that element's sites, in the structure's order.", "The formation energy is relative to bcc Na, hcp Tl, α-Ga and solid I₂.", "Our list of phases has no other structure of this formula, so none was compared.", "Without spin–orbit coupling, the gap in r²SCAN+rVV10 of a halide of Tl or Pb is typically about 10% too narrow.", "With spin–orbit coupling a gap in r²SCAN+rVV10 is usually too narrow, so it needn't be nearer the real one than the gap without."], "values": {"formation_energy_eV_per_atom": -0.728, "energy_above_hull_meV_per_atom": 99, "cohesive_energy_eV_per_atom": 2.6, "band_gap_eV": 2.16, "gap_is_direct": false, "least_direct_gap_eV": 2.18, "density_g_per_cm3": 4.76, "volume_Å3_per_atom": 35.53, "magnetic_order": "none", "formation_energy_with_spin_orbit_eV_per_atom": -0.704, "band_gap_with_spin_orbit_eV": 2.02, "least_direct_gap_with_spin_orbit_eV": 2.04, "dimensions_of_bonding": 3, "is_polar": false, "nearest_neighbours_Å": {"Ga–I": 3.12, "Na–I": 3.17, "Tl–I": 3.39}, "neighbours": {"Na": "6 I at 3.17 to 3.26 Å [NaI₆ octahedron]", "Tl": "6 I (4 at 3.39 and 2 at 3.45 Å) [TlI₆ octahedron, angles 85 to 95°]", "Ga1": "6 I (4 at 3.20 and 2 at 3.32 Å) [GaI₆ octahedron]", "Ga2": "6 I at 3.12 to 3.44 Å [GaI₆ octahedron, uneven bonds, angles 87 to 96°]", "I1": "3 Na (1 at 3.19 and 2 at 3.26 Å) and 3 Ga (2 at 3.29 and 1 at 3.32 Å)", "I2": "3 Ga (1 at 3.12 and 2 at 3.38 Å), 2 Na at 3.25 Å and 1 Tl at 3.45 Å", "I3": "1 Na at 3.17 Å, 3 Ga (2 at 3.20 and 1 at 3.44 Å) and 2 Tl at 3.39 Å"}, "lowest_mixture_of_other_formulas": [{"formula": "TlGaI3", "space_group": "P2_1/c", "share_of_atoms": 0.417, "formation_energy_eV_per_atom": -0.645, "structure_is_from": "Alexandria"}, {"formula": "NaI", "space_group": "Fm-3m", "share_of_atoms": 0.25, "formation_energy_eV_per_atom": -1.472, "structure_is_from": "the Materials Project"}, {"formula": "NaGaI3", "space_group": "P2_1/m", "share_of_atoms": 0.208, "formation_energy_eV_per_atom": -0.915, "structure_is_by_analogy": true}, {"formula": "Ga", "share_of_atoms": 0.125}], "energy_above_that_mixture_meV_per_atom": 99}, "structure": {"cell": {"a": 20.123, "b": 4.633, "c": 9.352, "beta": 102.06}, "sites": [["Na", "4i", 0.3305, 0, 0.6591], ["Tl", "2a", 0, 0, 0], ["Ga", "2c", 0, 0, 0.5], ["Ga", "4i", 0.3338, 0, 0.1662], ["I", "4i", 0.1685, 0, 0.5855], ["I", "4i", 0.1752, 0, 0.1], ["I", "4i", 0.4916, 0, 0.7315]], "relaxed_in": "r²SCAN+rVV10", "before_relaxation": {"source": "a calculated one from the Alexandria database", "space_group": "C2/m", "cell": {"a": 20.566, "b": 4.729, "c": 9.509, "beta": 102.76}, "sites": [["Na", "4i", 0.3311, 0, 0.6612], ["Tl", "2a", 0, 0, 0], ["Ga", "2c", 0, 0, 0.5], ["Ga", "4i", 0.3327, 0, 0.1685], ["I", "4i", 0.1688, 0, 0.5843], ["I", "4i", 0.1742, 0, 0.096], ["I", "4i", 0.4934, 0, 0.7325]]}}, "notes_on_the_results": {"notes": ["Through its 6 I, Na shares edges with 4 Na, 2 Tl and 6 Ga, and corners with 6 Ga. Through its 6 I, Tl shares edges with 4 Na, 2 Tl and 6 Ga, and corners with 6 Ga. Through its 6 I, Ga1 shares edges with 4 Na, 2 Tl and 6 Ga, and corners with 2 Na and 4 Tl. Through its 6 I, Ga2 shares edges with 4 Na, 2 Tl and 6 Ga, and corners with 5 Na and 1 Tl.", "No moments survive from a start with parallel spins.", "The band gap is indirect, from the zone-boundary point k = (0.5, 0.5, 0) to Γ. The least direct gap lies at Γ. Here k is in the reciprocal axes of the conventional cell."], "on_the_method": {"known_error": "On compounds with a large volume per atom in our tests, it missed measured formation enthalpies by 0.06 eV per atom and volumes by 1.7% on average. Its competing phases and elements may have used any of our builds. Put on one zero, their energies agreed within 0.13 meV per atom in nine of ten, but about one magnetic run in fifty ended in another state."}}, "run_times": {"relaxation_and_ground_state": ["The learned potential PET-MAD, first guess at the structure, which DFT may not use (12 atoms): 14 s on 4 vCPUs (AMD EPYC).", "Our DFT code, r²SCAN+rVV10 single point, 2 runs (12 atoms): 14 s (15 k-points) and 23 s (25 k-points, spin-polarised) on 4 vCPUs (Intel Xeon).", "Our DFT code, r²SCAN+rVV10 relaxation, 2 runs (12 atoms): 10 s (25 k-points, 6 steps) and 19 s (96 k-points, 2 steps) on 16 vCPUs (Intel Xeon).", "Our DFT code, r²SCAN+rVV10 single point with band energies, 2 runs (12 atoms, 25 k-points): 5 s (bands at 28 k-points) and 21 s (bands at 62 k-points) on 16 vCPUs.", "Our DFT code, r²SCAN+rVV10+SOC single point with band energies, 2 runs (12 atoms, 15 k-points): 12 s (bands at 8 k-points) and 15 s (with a search for the band edges over many further k-points) on 16 vCPUs (Intel Xeon).", "Together these used 25 vCPU-minutes."]}}